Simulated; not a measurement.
{"material": "amorphous Al₄₀Hf₃₁Nb₂₉ oxide", "family": "amorphous high-κ oxides", "design": {"base": "Hf", "second": "Nb", "second_percent": 29, "third": "Al", "third_percent": 40, "fourth": null, "fourth_percent": 0, "nitrogen": 0}, "nominal_atomic_percent": {"Al": 13.58, "Hf": 10.53, "Nb": 9.85, "O": 66.04}, "method": "One cell of this glass, which learned potentials quenched from the melt and DFT then relaxed. One cell's values scatter about the glass's. Springs kept the hot anions from pairing. So fast a quench leaves more disorder than a real glass has, and the composition may really crystallise or unmix. VASP then calculated the cells in r²SCAN+rVV10 at one k-point, without spin. A learned potential proposes how the ions follow a strain or a field, and directions in which it slides are pinned. That can leave one cell's modulus a fifth too high. The moduli are Voigt's averages, an upper bound. Neighbours are counted within 1.32 times the cation's usual distance to its three nearest anions, and their means are over the cations. The mean bond length averages each kind of bond's median. The formation energy is from the elements' crystals and molecules, with no correction. The electrons' responses are plain r²SCAN's. The spectrum is of independent electrons on a finer mesh, with the empty bands raised by HSE06's shift. Tauc's line is fitted where α is 30,000 to 200,000 per cm, and no gap is given where it ends well below the cells' lowest transitions. The index is at 633 nm, from ε∞ in a finite field, with that spectrum's dispersion.", "check_against_measurements": {"summary": "Against measurements on dense films and bulk glasses of oxides and oxynitrides, this method's mean error, and its root-mean-square error in a change, were: density 1% low and 5% (45 cases); Young's modulus 18% low and 21% (29 cases); index 1% high and 3% (34 cases); dielectric constant κ 3% low and 37% (76 cases); Tauc gap 13% low and 23% (31 cases, and 1 with no value). Over amorphous materials of all sorts, they were 1% high and 2% for 50 bond lengths, and 1% high and 13% for 53 coordination numbers. No formation energy or thermal conductivity was compared.", "properties": {"density": {"bar": "met", "least_change_taken_as_resolved": "12%"}, "Young's modulus": {"bar": "missed, with an error in a change of 21% (23% among films), against a bar of 11% and 64% for predicting no change", "least_change_taken_as_resolved": "26%"}, "refractive index": {"bar": "missed, with an error in a change of 4.1% among films, against a bar of 3.5% and 19% for predicting no change", "least_change_taken_as_resolved": "7%"}, "dielectric constant κ": {"bar": "missed, with an error in a change of 37% (45% among films), against a bar of 15% and 90% for predicting no change", "least_change_taken_as_resolved": "57%"}, "Tauc gap": {"bar": "missed, with an error in a change of 23%, against a bar of 9% and 39% for predicting no change", "least_change_taken_as_resolved": "26%"}, "mean bond length": {"bar": "missed, with an error in a change of 2.7% among films, against a bar of 2% and 22% for predicting no change", "least_change_taken_as_resolved": "4%"}, "mean coordination number": {"bar": "missed, with an error in a change of 13% (15% among films), against a bar of 10% and 69% for predicting no change", "least_change_taken_as_resolved": "17%"}}}, "atoms_in_the_cell": {"Al": 14, "Hf": 11, "Nb": 10, "O": 68}, "density_g_per_cm3": 5.823, "youngs_modulus_gpa": 131.477, "mean_coordination": 5.457, "mean_bond_length_angstrom": 1.973, "formation_energy_ev_per_atom": -3.252, "static_dielectric_constant": 16.106, "refractive_index": 2.013, "tauc_gap_ev": 4.526, "bulk_modulus_gpa": 117.021, "shear_modulus_gpa": 50.077, "electronic_dielectric_constant": 3.914, "hse06_gap_between_levels_at_gamma_ev": 4.335, "failures": [], "structure_from_the_learned_potential": {"cubic_cell_side_angstrom": 10.765, "positions_angstrom": {"Al": [[6.688, 7.16, 6.047], [10.418, 4.436, 1.034], [8.025, 2.491, 0.624], [8.333, 0.076, 1.631], [3.364, 2.975, 5.143], [7.835, 8.976, 3.979], [6.387, 4.014, 5.033], [9.954, 8.245, 6.46], [5.391, 4.659, 10.68], [8.132, 5.718, 0.275], [9.98, 7.354, 9.852], [1.152, 6.326, 7.701], [2.338, 3.578, 2.099], [3.526, 1.238, 10.736]], "Hf": [[6.483, 0.165, 9.205], [4.23, 4.806, 7.454], [0.17, 9.687, 3.51], [2.636, 7.302, 5.214], [8.934, 5.469, 7.025], [1.48, 9.866, 9.272], [5.053, 10.224, 5.394], [0.571, 1.404, 0.972], [8.109, 1.485, 4.361], [3.328, 9.55, 1.956], [3.759, 1.458, 7.722]], "Nb": [[1.01, 2.938, 8.805], [3.11, 6.374, 10.592], [0.063, 4.129, 4.121], [4.696, 8.429, 7.968], [5.633, 6.432, 2.819], [7.363, 2.71, 7.895], [1.139, 6.803, 2.43], [6.856, 8.454, 0.521], [0.211, 0.46, 6.552], [5.276, 2.164, 2.388]], "O": [[1.601, 3.195, 4.648], [7.816, 9.195, 2.184], [1.612, 5.855, 4.021], [2.936, 3.211, 6.97], [5.563, 3.2, 0.914], [0.181, 8.738, 10.127], [4.687, 4.195, 5.53], [7.262, 1.518, 2.036], [3.984, 4.751, 9.585], [10.426, 5.403, 2.625], [2.754, 2.302, 9.327], [3.762, 8.718, 6.001], [1.757, 6.577, 9.403], [10.501, 9.652, 7.479], [10.556, 8.045, 2.29], [5.284, 6.632, 7.26], [0.681, 0.867, 9.847], [7.52, 10.283, 0.101], [6.022, 8.973, 9.436], [8.226, 7.537, 10.201], [7.458, 0.846, 7.631], [7.559, 2.876, 5.943], [6.861, 5.127, 10.001], [2.023, 0.418, 7.585], [0.218, 3.31, 10.481], [4.176, 6.762, 3.888], [1.07, 10.686, 4.999], [9.361, 3.035, 3.942], [8.386, 7.406, 6.637], [9.387, 0.218, 3.106], [10.206, 5.048, 5.644], [2.513, 7.695, 1.206], [4.688, 5.699, 1.213], [3.715, 3.099, 3.204], [2.922, 8.775, 8.349], [2.88, 10.318, 10.731], [2.737, 6.029, 6.856], [10.172, 6.784, 8.161], [6.317, 4.883, 3.441], [6.965, 10.468, 4.517], [4.923, 10.512, 7.592], [8.621, 4.067, 1.012], [7.36, 2.071, 9.82], [10.725, 2.146, 7.478], [1.914, 8.392, 3.563], [6.167, 2.375, 4.074], [6.775, 7.563, 4.227], [4.852, 1.162, 9.607], [0.819, 7.502, 6.25], [7.142, 5.368, 6.004], [5.183, 8.49, 1.445], [4.1, 1.34, 5.634], [9.977, 5.924, 0.114], [1.97, 5.167, 1.303], [9.356, 1.302, 0.781], [8.675, 3.982, 8.295], [9.361, 0.801, 5.73], [4.175, 9.988, 3.647], [1.334, 10.621, 2.081], [4.362, 7.302, 9.702], [7.185, 6.728, 1.496], [2.527, 2.241, 1.007], [4.51, 0.681, 1.543], [0.564, 3.17, 2.201], [9.471, 8.832, 4.779], [6.16, 8.797, 6.525], [0.837, 4.596, 8.083], [5.539, 3.143, 7.88]]}}, "structure_relaxed_by_dft": {"cubic_cell_side_angstrom": 10.752, "positions_angstrom": {"Al": [[6.674, 7.157, 6.048], [10.449, 4.429, 1.011], [8.046, 2.479, 0.617], [8.331, 0.075, 1.629], [3.349, 2.965, 5.146], [7.827, 8.959, 3.979], [6.369, 4.012, 5.022], [9.936, 8.239, 6.461], [5.355, 4.638, 10.682], [8.129, 5.702, 0.279], [9.966, 7.345, 9.836], [1.143, 6.31, 7.692], [2.35, 3.573, 2.085], [3.55, 1.229, 10.722]], "Hf": [[6.523, 0.158, 9.185], [4.216, 4.807, 7.456], [0.178, 9.686, 3.511], [2.624, 7.288, 5.214], [8.913, 5.462, 7.007], [1.454, 9.855, 9.228], [5.046, 10.213, 5.384], [0.6, 1.402, 0.956], [8.1, 1.485, 4.365], [3.313, 9.543, 1.94], [3.8, 1.477, 7.735]], "Nb": [[1.044, 2.897, 8.757], [3.096, 6.386, 10.576], [0.067, 4.129, 4.115], [4.691, 8.434, 7.957], [5.621, 6.439, 2.814], [7.359, 2.726, 7.891], [1.108, 6.799, 2.43], [6.864, 8.438, 0.521], [0.214, 0.476, 6.54], [5.261, 2.126, 2.395]], "O": [[1.597, 3.195, 4.662], [7.802, 9.182, 2.185], [1.6, 5.838, 4.015], [2.918, 3.206, 6.988], [5.446, 3.169, 0.91], [0.151, 8.747, 10.124], [4.671, 4.185, 5.535], [7.242, 1.522, 2.006], [3.962, 4.763, 9.574], [10.399, 5.394, 2.618], [2.798, 2.295, 9.346], [3.782, 8.691, 5.985], [1.744, 6.617, 9.388], [10.505, 9.645, 7.48], [10.522, 8.045, 2.271], [5.269, 6.628, 7.243], [0.666, 0.879, 9.805], [7.545, 10.262, 0.094], [6.029, 8.958, 9.429], [8.206, 7.502, 10.18], [7.469, 0.865, 7.603], [7.551, 2.892, 5.934], [6.832, 5.107, 10.017], [2.008, 0.488, 7.593], [0.272, 3.29, 10.458], [4.149, 6.752, 3.875], [1.084, 10.707, 4.985], [9.35, 3.027, 3.938], [8.369, 7.408, 6.638], [9.369, 0.217, 3.105], [10.213, 5.038, 5.649], [2.499, 7.686, 1.219], [4.658, 5.689, 1.215], [3.707, 3.09, 3.211], [2.897, 8.783, 8.299], [2.86, 10.309, 10.697], [2.722, 6.01, 6.843], [10.151, 6.761, 8.15], [6.304, 4.883, 3.436], [6.953, 10.453, 4.501], [4.918, 10.494, 7.58], [8.64, 4.056, 0.997], [7.357, 2.065, 9.81], [10.68, 2.179, 7.425], [1.885, 8.375, 3.578], [6.157, 2.371, 4.07], [6.745, 7.559, 4.228], [4.882, 1.123, 9.606], [0.812, 7.498, 6.25], [7.123, 5.368, 5.995], [5.185, 8.439, 1.457], [4.103, 1.347, 5.639], [9.984, 5.918, 0.109], [1.928, 5.153, 1.276], [9.366, 1.298, 0.786], [8.661, 4.001, 8.305], [9.337, 0.77, 5.727], [4.16, 9.986, 3.637], [1.342, 10.59, 2.071], [4.344, 7.317, 9.673], [7.194, 6.709, 1.51], [2.552, 2.215, 1.027], [4.508, 0.632, 1.533], [0.578, 3.161, 2.2], [9.462, 8.816, 4.773], [6.168, 8.8, 6.528], [0.881, 4.584, 8.113], [5.513, 3.13, 7.881]]}}, "run_times": ["melt and quench on the learned potential PET-MAD-S 1.6, 6 runs (100 to 103 atoms): 3,661 to 7,045 s each on 4 vCPUs (AMD EPYC, Intel Xeon).", "r²SCAN+rVV10 relaxation in VASP, 6 runs (100 to 103 atoms): 209 to 573 s each on 16 vCPUs (AMD EPYC, Intel Xeon).", "r²SCAN response to a field in VASP, 4 runs (100 to 103 atoms): 958 to 2,873 s each on 16 vCPUs (AMD EPYC, Intel Xeon).", "r²SCAN+rVV10 force constants in VASP, 4 runs (100 to 103 atoms): 583 to 881 s each on 16 vCPUs (AMD EPYC).", "r²SCAN+rVV10 elastic constants in VASP, 6 runs (100 to 103 atoms): 760 to 1,417 s each on 16 vCPUs (AMD EPYC, Intel Xeon).", "HSE06 levels in VASP, 4 runs (100 to 103 atoms): 163 to 279 s each on 16 vCPUs (AMD EPYC, Intel Xeon).", "r²SCAN optical spectrum in VASP, 4 runs (100 to 103 atoms): 487 to 1,029 s each on 16 vCPUs (AMD EPYC)."]}